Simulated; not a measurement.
{"formula": "Ca6PdAg", "space_group": "I4/mmm", "property": "Bader charges", "method": {"name": "r²SCAN, with Bader's analysis of the density", "program": "our DFT code", "known_error": "In our tests on over 100 crystals, our DFT code's and VASP's mean charges of an element differed by 0.01 e in the median, and by about 0.3 e at most, in perchlorates, where our DFT code's match a calculation with all the electrons."}, "notes": ["Sites are numbered by element in the order of the structure's list, and are given only where an element's atoms differ by 0.05 e or more.", "A Bader charge is not an oxidation state: in a salt it's usually smaller, and in an alloy it also counts how the atoms share the space.", "Our own script averages the atoms' charges, and gives any maximum of the density on a bond between two like atoms of a non-metal or metalloid to those atoms.", "Electrons between the atoms, as in an electride, count as an atom's unless the density has a maximum there."], "values": {"mean_charges_e": {"Ca": 0.66, "Pd": -2.09, "Ag": -1.85}, "charges_of_unlike_sites_e": {"Ca1": -0.38, "Ca2": 1.18}, "mean_basin_volumes_Å3": {"Ca": 29.0, "Pd": 43.4, "Ag": 43.1}}, "structure": {"cell": {"a": 5.196, "c": 19.282}, "sites": [["Ca", "4e", 0, 0, 0.25], ["Ca", "8g", 0, 0.5, 0.0905], ["Pd", "2a", 0, 0, 0], ["Ag", "2b", 0, 0, 0.5]], "relaxed_in": "r²SCAN", "starting_structure": "a calculated one from the Alexandria database"}, "ground_state": {"method": "r²SCAN", "program": "our DFT code", "energy_above_hull_meV_per_atom": 65, "magnetic_order": "none"}, "run_times": {"this_property": ["Our DFT code, r²SCAN single point with Bader charges (8 atoms, 392 k-points): 27 s on 4 vCPUs (AMD EPYC)."]}}